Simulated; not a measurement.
{"formula": "Al8C3N4", "space_group": "R-3m", "property": "electric field gradients and quadrupole couplings", "method": {"name": "r²SCAN", "program": "dft", "known_error": "In our tests on 74 crystals, 83 quadrupole couplings of various elements lay typically 10% from the measured ones, and within 25% four times in five, though small ones can be far off."}, "notes": ["The gradients are for atoms at rest. Vzz is the tensor's principal value of largest size. A coupling is the size of eQVzz/h, for the isotope's tabulated quadrupole moment Q (Stone, IAEA, INDC(NDS)-0833, 2021). A site's number counts its element's sites in the structure's order."], "values": {"sites": {"Al1": {"Vzz_1e21_V_per_m2": -2.68, "asymmetry": 0.0, "Vzz_axis": "along c (towards a neighbouring N)", "isotope": "27Al", "quadrupole_coupling_size_MHz": 9.48, "highest_NQR_line_MHz": 2.85}, "Al2": {"Vzz_1e21_V_per_m2": 5.91, "asymmetry": 0.0, "Vzz_axis": "along c", "isotope": "27Al", "quadrupole_coupling_size_MHz": 20.9, "highest_NQR_line_MHz": 6.28}, "Al3": {"Vzz_1e21_V_per_m2": -2.27, "asymmetry": 0.0, "Vzz_axis": "along c (towards a neighbouring C)", "isotope": "27Al", "quadrupole_coupling_size_MHz": 8.03, "highest_NQR_line_MHz": 2.41}, "Al4": {"Vzz_1e21_V_per_m2": -3.63, "asymmetry": 0.0, "Vzz_axis": "along c (towards a neighbouring N)", "isotope": "27Al", "quadrupole_coupling_size_MHz": 12.9, "highest_NQR_line_MHz": 3.86}, "C1": {"Vzz_1e21_V_per_m2": -0.08, "asymmetry": 0.0}, "C2": {"Vzz_1e21_V_per_m2": 1.24, "asymmetry": 0.0}, "N1": {"Vzz_1e21_V_per_m2": -0.64, "asymmetry": 0.0, "isotope": "14N", "quadrupole_coupling_size_MHz": 0.317, "highest_NQR_line_MHz": 0.238}, "N2": {"Vzz_1e21_V_per_m2": -0.54, "asymmetry": 0.0, "isotope": "14N", "quadrupole_coupling_size_MHz": 0.267, "highest_NQR_line_MHz": 0.2}}}, "structure": {"cell": {"a": 3.213, "c": 55.345}, "sites": [["Al", "6c", 0, 0, 0.0627], ["Al", "6c", 0, 0, 0.1501], ["Al", "6c", 0, 0, 0.2252], ["Al", "6c", 0, 0, 0.3158], ["C", "3a", 0, 0, 0], ["C", "6c", 0, 0, 0.1901], ["N", "6c", 0, 0, 0.0958], ["N", "6c", 0, 0, 0.2826]], "relaxed_in": "r²SCAN", "starting_structure": "a measured one from the Crystallography Open Database"}, "ground_state": {"method": "r²SCAN", "program": "dft", "energy_above_hull_meV_per_atom": 115, "magnetic_order": "none"}, "notes_on_the_results": {"notes": ["By Löwdin's projections, Al1's p orbital along the axis of Vzz holds 0.46 electrons, and the two across it 0.43 each on average; Al2's p orbital along the axis of Vzz holds 0.44 electrons, and the two across it 0.53 each on average; Al4's p orbital along the axis of Vzz holds 0.53 electrons, and the two across it 0.49 each on average. These counts move charge from anions to cations, so they compare only between sites with like neighbours, and to about 0.03 electron. So small an imbalance says little about the gradient.", "At C1, C2, N1 and N2, a coarser mesh of k-points may change the gradient by up to a quarter, or by 0.04 × 10²¹ V/m² where it is small."]}, "run_times": {"this_property": ["r²SCAN single point with electric field gradients, 2 runs (15 atoms): 5 s (625 k-points) and 8 s (1,323 k-points) on 16 vCPUs.", "r²SCAN single point (15 atoms, 625 k-points): 10 s on 16 vCPUs (AMD EPYC).", "Together these used 6.1 vCPU-minutes."]}}